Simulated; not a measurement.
{"step": "Ru(CH3NC(CH3)NCH2)* → Ru* + CH3NC(CH3)NCH2*", "face": "RuAl(110)", "about": "Part of a network of reactions for the thermal atomic layer deposition of RuAl on itself. The slab was cut from the crystal at rev-vdW-DF2's lattice (a = 2.993 Å), and is 6.3 Å thick, with its lowest 50% of atoms held and Al and Ru outermost. In rev-vdW-DF2 its surface energy is 42% above that of the lowest face that was tried, (100), at chemical potentials midway between those of the film's equilibria with its two neighbouring solids. In rev-vdW-DF2's tests of this slab with Cl, CO and an adatom, a finer k-mesh than the energies' moved an energy of adsorption by up to 0.007 eV (0.4%), a wider cell (where the site was the same) by 0.01 eV (0.6%), and more held layers by 0.05 eV (2.7%), where the percentages are of those energies' mean size. The clean slab has no moment in rev-vdW-DF2, but r²SCAN+rVV10 has a magnetic state that is 1 meV an atom lower, which isn't used.", "method": "Plane-wave PAW DFT in our DFT code. rev-vdW-DF2 made the structures and vibrations, from starts that learned potentials proposed, and r²SCAN+rVV10, optB88-vdW and RPBE are single points on those structures. optB88-vdW is close kin to rev-vdW-DF2, so their agreement shows little, and RPBE has no dispersion, so it binds large fragments too weakly. A star marks what is adsorbed. Each fragment is alone in its cell on a clean face, where a film that grows is crowded and rough. Energies are electronic, with no zero-point energy unless they say so. The slab is Al32Ru32, with its lowest 32 atoms held, in a cell of 1.01 nm² by 25 Å, with a dipole correction. Its k-mesh is 2×2 shifted for structures and 3×3 for energies, which are extrapolated from a Gaussian smearing of 0.2 eV. Each energy had a search for lower electronic states. rev-vdW-DF2's also tested for a magnet, and the other methods have spin only where it found one. Wavenumbers are with the slab held still, so by the reduced mass the stretch of a bond to one of its atoms is too low, by up to about half where that atom is much the lighter. Reactants and products are each at their lowest found, and apart, from runs that aren't among those timed here. Atoms count as bonded within 1.22 times the sum of their covalent radii plus 0.1 Å, and hollows of different stacking aren't told apart.", "search": "The learned potential PET-MAD began 32 scans, and refined the lowest, which it also tried at 24 other places. Another learned potential climbed from 32 copies of the lowest tops. DFT tried 3 of the lowest paths, and a lower one may exist. Moves between sites and conformers are taken to be faster than the step. One calculator jumped between all these structures, which is the likely cause of any warning on its trajectory's energy.", "known_errors": ["Against 15 barriers of small molecules on Ru, Rh, Ir and NiAl, derived from measurements (three are those of functionals that match molecular beams, one of them RPBE), the mean absolute error was 0.41 eV (46% of the mean size) in rev-vdW-DF2, 0.50 (55%) in r²SCAN+rVV10, 0.35 (39%) in optB88-vdW and 0.16 (18%) in RPBE. On average rev-vdW-DF2 put the 7 from the gas 0.56 eV (77%) too low, the 5 splittings on the surface 0.29 eV (31%) too low and the 3 recombinations 0.28 eV (22%) too high. In rev-vdW-DF2, 29 differences between them of over 0.2 eV (0.87 on average) were 58% off, and 86% had the right sign. So rev-vdW-DF2 missed our pass mark (0.2 eV and 25%, with differences under 50% off and 85% right in sign). RPBE met it. Trends between faces are barely tested. No measured case had a halogen, a precursor or a large ligand, or was on Mo or a silicide.", "In all 26 whole reactions that were checked against tabulated enthalpies (of metal halides, carbonyls and RuO₄), all four methods put the way from the gaseous precursor to the film too far uphill, by a mean 1.6 to 1.9 eV a molecule (47% to 57% of the mean size). Their spread doesn't show this error, and how it's shared among the steps is unknown.", "A random 162 steps were searched again on PET-MAD alone, about three times as hard and from another seed. In rev-vdW-DF2 its top was over 0.1 eV lower (about 14% of a typical barrier) in 24, and that much higher in 11. Only 10 of the lower ones were converged saddles that lead to the products, and those were at most 0.5 eV lower.", "As a test of the program alone, VASP made r²SCAN+rVV10 single points on the same structures for 1099 steps of smaller fragments without spin. Its barriers differed from our DFT code's by a mean 0.004 eV (0.6% of their mean size), and by at most 0.03."], "outcome": "The top is a saddle that was converged on DFT's forces, with a negative curvature along its mode. DFT relaxations from its two sides gave the structures before and after it. Those could stop at 0.05 eV/Å, so either may be a shelf and no true minimum.", "top_above_the_reactants_eV": {"rev-vdW-DF2": 0.8, "r²SCAN+rVV10": 0.83, "optB88-vdW": 0.75, "RPBE": 1.08, "range": "0.33 eV, 38% of their mean size (0.08 eV without RPBE)"}, "reaction_energy_eV": {"rev-vdW-DF2": 0.12, "r²SCAN+rVV10": 0.13, "optB88-vdW": 0.1, "RPBE": 0.26, "range": "0.16 eV, 105% of their mean size (0.03 eV without RPBE)", "signs": "agree"}, "rates": {"about": "By transition-state theory, at kT/h over the highest in free energy of the top and the two sides, with no tunnelling, diffusion or count of equivalent paths. Where two fragments meet, a constant is per site, and is to be multiplied by both coverages. The adsorbate's atoms vibrate harmonically on a rigid slab, with imaginary modes and those under 50 cm⁻¹ raised to that, which understates the entropy of what is loosely bound.", "°C": [200, 300, 400], "forward": {"rev-vdW-DF2_zero_point_change_to_the_top_eV": 0.04, "rev-vdW-DF2_prefactor_over_the_top_at_300_°C_per_s": "8.4e+11", "log10_rate_constant_per_s": {"rev-vdW-DF2": [3.0, 4.6, 5.7], "r²SCAN+rVV10": [2.6, 4.3, 5.4], "optB88-vdW": [3.5, 5.0, 6.0], "RPBE": [0.0, 2.1, 3.6], "range": [3.5, 2.9, 2.4], "range_without_RPBE": [0.9, 0.7, 0.6]}}, "backward": {"rev-vdW-DF2_zero_point_change_to_the_top_eV": 0.03, "rev-vdW-DF2_prefactor_over_the_top_at_300_°C_per_s": "2.8e+11", "log10_rate_constant_per_s": {"rev-vdW-DF2": [3.9, 5.2, 6.1], "r²SCAN+rVV10": [3.6, 5.0, 5.9], "optB88-vdW": [4.2, 5.5, 6.4], "RPBE": [2.4, 4.0, 5.1], "range": [1.8, 1.5, 1.3], "range_without_RPBE": [0.6, 0.5, 0.5]}}}, "in_rev-vdW-DF2": {"apart": {"Ru(CH3NC(CH3)NCH2)*": "Ru to 2 Al and 2 Ru; C to 2 Ru; H to 1 Ru; N to 1 Al and 1 Ru", "Ru*": "Ru to 2 Al and 2 Ru", "CH3NC(CH3)NCH2*": "C to 2 Ru; H to 1 Ru; N to 1 Al and 1 Ru; N to 1 Ru"}, "along_the_path": {"before": {"eV_against_the_top_on_the_structures_mesh": -0.05, "parting_Ru1–N11_Å": 2.23, "bonded": "Ru to 1 Al and 2 Ru; C to 1 Ru (×2); N to 1 Al and 1 Ru; N to 1 Ru"}, "top": {"eV_against_the_top_on_the_structures_mesh": 0.0, "parting_Ru1–N11_Å": 2.65, "bonded": "Ru to 1 Al and 2 Ru; C to 1 Ru (×2); N to 1 Al and 1 Ru (×2)"}, "after": {"eV_against_the_top_on_the_structures_mesh": -0.32, "parting_Ru1–N11_Å": 3.59, "bonded": "Ru to 2 Al and 2 Ru; C to 1 Ru (×2); N to 1 Al and 1 Ru (×2)"}}, "at_the_top": {"bonds_to_the_slab_Å": {"Ru1–Ru(s)": [2.31, 2.41], "Ru1–Al(s)": [2.39], "C2–Ru(s)": [2.16], "N5–Al(s)": [1.97], "N5–Ru(s)": [2.21], "C6–Ru(s)": [2.14], "N11–Ru(s)": [2.21], "N11–Al(s)": [2.41]}, "own_bonds_Å": {"C2–N5": 1.4, "N5–C6": 1.43, "C6–C7": 1.51, "C6–N11": 1.4, "N11–C12": 1.48}, "bader_charge_e": -1.5, "bader_charges_e": {"Ru1": -0.43, "C2": 0.22, "N5": -1.28, "C6": 0.61, "C7": 0.03, "N11": -1.06, "C12": 0.29}, "work_function_eV": {"clean": 4.91, "with_it": 3.85}, "d_band_centre_of_the_bonded_atoms_when_clean_eV": -0.83, "largest_move_of_a_slab_atom_Å": 0.24, "wavenumbers_cm-1": "58 102 116 132 135 203 212 223 243 257 305 335 362 402 427 488 537 560 685 730 891 940 1003 1017 1071 1079 1119 1148 1239 1267 1351 1382 1408 1415 1425 1433 1463 2886 2907 2942 2952 2970 3008 3058 3071", "structure_Å": "Ru1 0.00 0.00 1.67; C2 0.44 5.17 2.09; H3 -0.08 5.72 2.88; H4 1.53 5.11 2.26; N5 -0.12 3.99 1.63; C6 -1.40 3.51 2.07; C7 -2.08 4.27 3.18; H8 -1.56 4.09 4.15; H9 -2.08 5.35 2.98; H10 -3.13 3.97 3.29; N11 -1.57 2.12 1.95; C12 -2.58 1.51 2.84; H13 -2.19 1.47 3.87; H14 -3.55 2.03 2.83; H15 -2.76 0.47 2.49; Al(s) -1.43 0.80 -0.07; Ru(s) 1.39 0.71 -0.03; Ru(s) -0.39 -1.74 0.05; Ru(s) -0.36 5.59 0.13; Al(s) 0.58 3.11 0.00; Ru(s) -2.28 3.17 0.14"}}, "doubts": ["Some of these results are doubtful; see the notes after them."], "notes_on_the_results": {"doubts": ["On a rigid slab the saddle has no imaginary mode, so its lowest one is left out of the rates."]}, "run_times": ["a search for a fragment's poses with the learned potential PET-MAD (79 atoms): 744 s on 16 vCPUs (Intel Xeon).", "a search for a step's saddles with the learned potential PET-MAD (79 atoms): 1,720 s on 16 vCPUs (AMD EPYC).", "rev-vdW-DF2 search for a saddle and its ends in our DFT code, with the learned potential PET-MAD choosing the steps, 2 runs (79 atoms): 251 to 623 s each on 16 vCPUs (AMD EPYC).", "rev-vdW-DF2 relaxation of a slab in our DFT code (64 atoms): 22 s on 16 vCPUs (AMD EPYC).", "rev-vdW-DF2 single point on a slab in our DFT code, with a search for lower electronic states, 3 runs (64 to 79 atoms): 15 to 615 s each on 16 vCPUs (AMD EPYC, Intel Xeon).", "r²SCAN+rVV10 single point on a slab in our DFT code, with a search for lower electronic states, 2 runs (64 to 79 atoms): 202 to 355 s each on 16 vCPUs (Intel Xeon).", "optB88-vdW single point on a slab in our DFT code, with a search for lower electronic states, 2 runs (64 to 79 atoms): 29 to 37 s each on 16 vCPUs (AMD EPYC).", "RPBE single point on a slab in our DFT code, with a search for lower electronic states, 2 runs (64 to 79 atoms): 24 to 87 s each on 16 vCPUs (AMD EPYC, Intel Xeon).", "searches for saddles and their ends with a learned potential, and not DFT (79 atoms): 23 s on one shared H100.", "rev-vdW-DF2 force constants of an adsorbate by finite differences in our DFT code, 3 runs (79 atoms): 416 to 607 s each on 16 vCPUs (AMD EPYC, Intel Xeon)."]}